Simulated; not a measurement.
{"formula": "Ce3Al4Si6", "space_group": "P-3m1", "property": "phonon-limited electrical resistivity", "method": {"name": "An attempt at harmonic phonons and their coupling to each spin's electrons by linear response in PBEsol, without spin–orbit coupling", "program": "dft", "known_error": "It leaves out magnons and disorder of the spins, and in our tests it gave 0.24 to 0.79 times the measured resistivities of seven magnets that are ordered at 300 K, and Fe's current a polarisation of 21%, against 77% measured in a film (arXiv:2412.20531), but no crystal in those tests has f electrons among its bands."}, "notes": ["It's in PBEsol since we don't run r²SCAN's linear response on magnets.", "The remaining notes are on the crystal's structure and ground state.", "r²SCAN leaves the 4f electron of trivalent Ce at the Fermi level, which can make an insulator a metal. A partly filled 4f shell has several states in r²SCAN, and a calculation can end in one that is up to 0.1 eV per atom above the lowest.", "r²SCAN can give a metal moments that are too large, or that the real one lacks, and can choose the wrong order."], "caution": "Some of these results are doubtful; see the notes after them.", "values": {"resistivity_300K_microohm_cm": null}, "structure": {"cell": {"a": 4.167, "c": 18.148}, "sites": [["Ce", "1a", 0, 0, 0], ["Ce", "2c", 0, 0, 0.3888], ["Al", "2d", "1/3", "2/3", 0.1413], ["Al", "2d", "1/3", "2/3", 0.7557], ["Si", "2d", "1/3", "2/3", 0.2813], ["Si", "2d", "1/3", "2/3", 0.5038], ["Si", "2d", "1/3", "2/3", 0.8964]], "relaxed_in": "r²SCAN", "starting_structure": "a calculated one from the Materials Project"}, "ground_state": {"method": "r²SCAN", "program": "dft", "energy_above_hull_meV_per_atom": 0, "magnetic_order": "ferromagnetic", "kind_of_order_is_decided_in_this_method": false}, "notes_on_the_results": {"notes": ["No value is given. PBEsol loses or turns 86% of its moments, so the response would be of another state than the ground state's. Either state may be the real one. PBEsol treats the f electrons of Ce as ordinary band electrons, which is wrong where they are nearly localised.", "Its moments change by 78% with the smearing and k-points of the linear response, so they are too fragile for it.", "The run wasn't on the structure given, but on the one to which it relaxes again in PBEsol.", "The remaining notes are on the crystal's structure and ground state.", "The magnetic order is undecided, since the lowest states are too close to rank with confidence.", "A distortion to a lower symmetry shifts atoms by up to 0.01 Å, which is averaged out in the structure that is given."]}, "run_times": {"this_property": ["PBEsol single point (26 atoms, 16 k-points, spin-polarised): 30 s on 4 vCPUs (Intel Xeon).", "PBEsol single point (26 atoms, 160 k-points, spin-polarised): 51 s on 16 vCPUs (Intel Xeon).", "PBEsol relaxation (26 atoms, 80 k-points, spin-polarised, 6 steps): 69 s on 16 vCPUs (Intel Xeon).", "PBEsol DFPT electron–phonon coupling with its ground state and Boltzmann resistivity, out of memory (26 atoms, 162 k-points, 6-point q-mesh, spin-polarised): 12 h on 60 vCPUs (Intel Xeon).", "Together these used 695 vCPU-hours."]}}